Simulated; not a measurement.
{"formula": "Sc3PS2", "space_group": "Immm", "property": "relaxed structure and formation energy", "method": {"name": "r²SCAN", "program": "dft", "known_error": "On compounds other than oxides and halides in our tests, it missed measured formation enthalpies by 0.06 eV per atom and volumes by 1.6% on average. Its competing phases and elements may have used one too. Put on one zero, their energies agreed within 0.13 meV per atom in nine of ten, but about one magnetic run in fifty ended in another state."}, "notes": ["A learned potential took the relaxation's first steps, and DFT finished it. No distortion of lower symmetry was looked for, except any that an order of spins or orbitals brings, so the crystal may be unstable against one.", "The hull is built from a list of measured and predicted phases of these elements, in the same method. Most of those were relaxed by a learned potential and then loosely by DFT, which in a few left the potential's cell as it was.", "In our tests the cohesive energies of 22 transition metals missed by 0.4 eV per atom on average, and a compound carries its elements' errors in proportion.", "The states at the Fermi level are averaged over about 0.1 eV.", "A label such as Sc1 counts that element's sites, in the structure's order.", "The formation energy is relative to hcp Sc (ferromagnetic in r²SCAN, unlike the real metal; the moments lower that metal by about 40 meV per Sc atom), black P (measured enthalpies usually start from red P or else from white P, which lies higher) and orthorhombic S₈.", "Our list of phases has no other structure of this formula, so none was compared."], "structure": {"cell": {"a": 3.712, "b": 5.234, "c": 11.173}, "sites": [["Sc", "2a", 0, 0, 0], ["Sc", "4i", 0, 0, 0.3401], ["P", "2d", 0.5, 0, 0.5], ["S", "4j", 0.5, 0, 0.1682]], "relaxed_in": "r²SCAN", "before_relaxation": {"source": "a calculated one from the Alexandria database", "space_group": "Immm", "cell": {"a": 3.708, "b": 5.239, "c": 11.202}, "sites": [["Sc", "2a", 0, 0, 0], ["Sc", "4i", 0, 0, 0.3394], ["P", "2d", 0.5, 0, 0.5], ["S", "4j", 0.5, 0, 0.1681]]}}, "values": {"formation_energy_eV_per_atom": -2.025, "energy_above_hull_meV_per_atom": 0, "cohesive_energy_eV_per_atom": 5.59, "band_gap_eV": 0.0, "states_at_fermi_level_per_eV_per_atom": 0.42, "unenhanced_sommerfeld_coefficient_mJ_per_K2_per_mol_of_atoms": 0.99, "density_g_per_cm3": 3.52, "volume_Å3_per_atom": 18.09, "magnetic_order": "none", "dimensions_of_bonding": 3, "is_polar": false, "nearest_neighbours_Å": {"Sc–P": 2.58, "Sc–S": 2.62}, "neighbours": {"Sc1": "2 P at 2.62 Å, 4 S at 2.64 Å and 12 Sc (8 at 3.67, 2 at 3.71 and 2 at 3.80 Å) [ScP₂S₄ octahedron]", "Sc2": "2 P at 2.58 Å, 4 S (2 at 2.62 and 2 at 2.67 Å) and 12 Sc at 3.57 to 3.80 Å [ScP₂S₄ octahedron]", "P": "6 Sc (4 at 2.58 and 2 at 2.62 Å)", "S": "6 Sc (2 at 2.62, 2 at 2.64 and 2 at 2.67 Å)"}, "lowest_mixture_of_other_formulas": [{"formula": "Sc4PS3", "space_group": "Cmmm", "share_of_atoms": 0.667, "formation_energy_eV_per_atom": -2.048, "structure_is_from": "Alexandria"}, {"formula": "Sc2PS", "space_group": "R-3m", "share_of_atoms": 0.333, "formation_energy_eV_per_atom": -1.966, "structure_is_by_analogy": true}], "energy_above_that_mixture_meV_per_atom": -5}, "notes_on_the_results": {"notes": ["Through its 2 P and 4 S, each Sc shares edges with 12 Sc, and corners with 6 Sc (Sc–P/S–Sc 176 to 180°).", "The relaxed crystal is itself among the listed phases, one from Alexandria.", "No lower state came from starting with parallel spins."]}, "run_times": {"relaxation_and_ground_state": ["The learned potential PET-MAD, first guess at the structure, which DFT may not use (6 atoms): 10 s on 4 vCPUs (AMD EPYC).", "r²SCAN single point, 5 runs (6 atoms): from 5 s (320 k-points, light settings) to 13 s (320 k-points, spin-polarised, light settings) on 4 vCPUs (AMD EPYC), summing to 40 s.", "r²SCAN relaxation (6 atoms, 360 k-points, 5 steps): 13 s on 4 vCPUs (AMD EPYC).", "r²SCAN relaxation (6 atoms, 960 k-points, 4 steps): 12 s on 16 vCPUs (AMD EPYC).", "r²SCAN single point with band energies (6 atoms, 432 k-points, bands at 327 k-points): 8 s on 16 vCPUs (AMD EPYC).", "Together these used 9.5 vCPU-minutes."]}}